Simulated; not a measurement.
{"formula": "Sr2YInS5", "space_group": "Cmc2_1", "property": "large polarons", "method": {"name": "r²SCAN, by Fröhlich's model and Feynman's solution of it, from the band masses, the Born charges and the vibrations at Γ", "program": "dft", "known_error": "In our tests on six simple semiconductors and halides, the electrons' coupling lay within 20% of the value that follows from measurements in five (listed by Devreese, arXiv:cond-mat/0004497) and was half of it in CuCl (whose measured phonon we took from memory), and holes, edges of d or f bands and compounds of Pb, Bi or Po weren't tested."}, "notes": ["Spin–orbit coupling is left out. Where an edge is made of the levels of In, other than s levels, it can change that carrier's mass severalfold, and the other values change with the mass.", "Masses are in electron masses, at the polar phonons' energy from each band edge, and α is the Fröhlich coupling. The model leaves out short-range forces, which can trap a carrier whatever its α.", "Here k is in the reciprocal vectors of the cell that is given.", "The remaining notes are on the crystal's structure and ground state.", "The gap in r²SCAN is typically 20 to 30% too narrow, by our tests."], "caution": "Some of these results are doubtful; see the notes after them.", "structure": {"cell": {"a": 4.039, "b": 17.176, "c": 12.698}, "sites": [["Sr", "4a", 0, 0.1121, 0], ["Sr", "4a", 0, 0.1388, 0.3823], ["Y", "4a", 0, 0.2134, 0.6734], ["In", "4a", 0, 0.4722, 0.2364], ["S", "4a", 0, 0.052, 0.6291], ["S", "4a", 0, 0.2846, 0.0284], ["S", "4a", 0, 0.3162, 0.3161], ["S", "4a", 0, 0.3691, 0.6879], ["S", "4a", 0, 0.4918, 0.9191]], "relaxed_in": "r²SCAN", "starting_structure": "a calculated one from the Alexandria database"}, "values": {"electron_frohlich_coupling": null, "electron_polaron_binding_meV": null, "electron_polaron_mass_m_e": null, "hole_frohlich_coupling": null, "hole_polaron_binding_meV": null, "hole_polaron_mass_m_e": null, "mean_longitudinal_polar_phonon_meV": null}, "ground_state": {"method": "r²SCAN", "program": "dft", "energy_above_hull_meV_per_atom": 14, "magnetic_order": "none"}, "notes_on_the_results": {"notes": ["A polar vibration is so soft that the coupling depends on small errors in the forces. The lowest polar one lies at 15 cm⁻¹, and its kinetic energy is 74% In and 17% Sr. Adding (2.5 meV)² to the square of each vibration's energy changes the coupling by more than our limit of 8%.", "ε∞ is 5.48 and ε₀ is 23.8, and 1/ε∞ − 1/ε₀, as a mean over directions, is 0.138. The longitudinal polar modes that screen most lie between 8 and 44 meV. One mean stands for them only roughly. Of all this, only ε∞ counts as a value.", "Electrons, at Γ: the conductivity mass is 0.35, and α uses ⟨√m⟩² = 0.37. Summed over the polar modes, α is 2.17, and with a mean phonon of 24 meV the length √(ħ/2mω) is 20.5 Å. The polaron is bound by 54.2 meV, and its mass is 0.55. Another valley at the zone-boundary point k = (0, 1, 0), 0.09 eV further from the gap, is left out. None of these numbers for the electrons counts as a value, since they rest on that soft vibration.", "Holes, at Γ: the conductivity mass is 1.0, and α uses ⟨√m⟩² = 1.2. Summed over the polar modes, α is 3.81, and with a mean phonon of 25 meV the length √(ħ/2mω) is 11.3 Å. The polaron is bound by 100 meV, and its mass is 3.9. With the band's anisotropy, the coupling is taken to add to the polaron's mass as α = 4.95 would in a round band. By direction and band, the masses run from about 0.47 to 2.9 or more, so one mass stands for them only roughly. None of these numbers for the holes counts as a value, since they rest on that soft vibration.", "The lowest vibration at Γ, at 15 cm⁻¹, is too near zero to tell whether the crystal would distort."]}, "run_times": {"this_property": ["r²SCAN DFPT Γ-point phonons, permittivity and Born charges with their ground state (18 atoms, 40 k-points, further k-points of its own for the field's response): 72 s on 16 vCPUs (AMD EPYC).", "r²SCAN DFPT Γ-point phonons with their ground state (18 atoms, 144 k-points): 4.6 min on 16 vCPUs (Intel Xeon).", "r²SCAN single point with band energies (18 atoms, 24 k-points, bands at 56 k-points): 26 s on 16 vCPUs (Intel Xeon).", "r²SCAN single point with band energies, 3 runs (18 atoms, 24 k-points, bands at 4 k-points): 18 to 27 s each on 4 vCPUs (Intel Xeon), summing to 66 s.", "Together these used 1.7 vCPU-hours."]}}